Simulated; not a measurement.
{"step": "MoCp2* → Mo(cyclo[CCHCHCHCH])(Cp)* + H*", "abbreviations": {"Cp": "cyclopentadienyl, C5H5"}, "face": "Mo₃Si(110)", "about": "Part of a network of reactions for the thermal atomic layer deposition of Mo3Si on itself. The slab was cut from the crystal at rev-vdW-DF2's lattice (a = 4.891 Å), and is 6.7 Å thick, with its lowest 44% of atoms held and Si outermost. In rev-vdW-DF2 it had the lowest surface energy of 15 endings of 5 low-index faces that aren't polar, each in its smallest cell, at chemical potentials midway between those of the film's equilibria with its two neighbouring solids. In rev-vdW-DF2's tests of this slab with Cl, CO and an adatom, a finer k-mesh than the energies' moved an energy of adsorption by up to 0.008 eV (0.5%), a wider cell (where the site was the same) by 0.005 eV (0.3%), and more held layers by 0.05 eV (3.1%), where the percentages are of those energies' mean size.", "method": "Plane-wave PAW DFT in our DFT code. rev-vdW-DF2 made the structures and vibrations, from starts that learned potentials proposed, and r²SCAN+rVV10, optB88-vdW and RPBE are single points on those structures. optB88-vdW is close kin to rev-vdW-DF2, so their agreement shows little, and RPBE has no dispersion, so it binds large fragments too weakly. A star marks what is adsorbed. Each fragment is alone in its cell on a clean face, where a film that grows is crowded and rough. Energies are electronic, with no zero-point energy unless they say so. The slab is Mo72Si36, with its lowest 48 atoms held, in a cell of 2.03 nm² by 25 Å, with a dipole correction. Its k-mesh is 2×2 shifted for structures and 2×2 shifted for energies, which are extrapolated from a Gaussian smearing of 0.2 eV. Each energy had a search for lower electronic states. rev-vdW-DF2's also tested for a magnet, and the other methods have spin only where it found one. Wavenumbers are with the slab held still, so by the reduced mass the stretch of a bond to one of its atoms is too low, by up to about half where that atom is much the lighter. Reactants and products are each at their lowest found, and apart, from runs that aren't among those timed here. Atoms count as bonded within 1.22 times the sum of their covalent radii plus 0.1 Å, and hollows of different stacking aren't told apart.", "search": "The learned potential PET-MAD began 18 scans and 40 guesses with the bonds half made, and refined the lowest, which it also tried at 24 other places. Another learned potential climbed from 32 copies of the lowest tops. DFT tried 3 of the lowest paths, and a lower one may exist. Moves between sites and conformers are taken to be faster than the step. One calculator jumped between all these structures, which is the likely cause of any warning on its trajectory's energy.", "known_errors": ["Against 15 barriers of small molecules on Ru, Rh, Ir and NiAl, derived from measurements (three are those of functionals that match molecular beams, one of them RPBE), the mean absolute error was 0.41 eV (46% of the mean size) in rev-vdW-DF2, 0.50 (55%) in r²SCAN+rVV10, 0.35 (39%) in optB88-vdW and 0.16 (18%) in RPBE. On average rev-vdW-DF2 put the 7 from the gas 0.56 eV (77%) too low, the 5 splittings on the surface 0.29 eV (31%) too low and the 3 recombinations 0.28 eV (22%) too high. In rev-vdW-DF2, 29 differences between them of over 0.2 eV (0.87 on average) were 58% off, and 86% had the right sign. So rev-vdW-DF2 missed our pass mark (0.2 eV and 25%, with differences under 50% off and 85% right in sign). RPBE met it. Trends between faces are barely tested. No measured case had a halogen, a precursor or a large ligand, or was on Mo or a silicide.", "In all 26 whole reactions that were checked against tabulated enthalpies (of metal halides, carbonyls and RuO₄), all four methods put the way from the gaseous precursor to the film too far uphill, by a mean 1.6 to 1.9 eV a molecule (47% to 57% of the mean size). Their spread doesn't show this error, and how it's shared among the steps is unknown.", "A random 162 steps were searched again on PET-MAD alone, about three times as hard and from another seed. In rev-vdW-DF2 its top was over 0.1 eV lower (about 14% of a typical barrier) in 24, and that much higher in 11. Only 10 of the lower ones were converged saddles that lead to the products, and those were at most 0.5 eV lower.", "As a test of the program alone, VASP made r²SCAN+rVV10 single points on the same structures for 1099 steps of smaller fragments without spin. Its barriers differed from our DFT code's by a mean 0.004 eV (0.6% of their mean size), and by at most 0.03."], "outcome": "The top is a saddle that was converged on DFT's forces, with a negative curvature along its mode. DFT relaxations from its two sides gave the structures before and after it. Those could stop at 0.05 eV/Å, so either may be a shelf and no true minimum.", "top_above_the_reactants_eV": {"r²SCAN+rVV10": 0.44, "optB88-vdW": 0.37, "RPBE": 0.19}, "reaction_energy_eV": {"r²SCAN+rVV10": -0.87, "optB88-vdW": -0.84, "signs": "agree"}, "rates": {"about": "By transition-state theory, at kT/h over the highest in free energy of the top and the two sides, with no tunnelling, diffusion or count of equivalent paths. Where two fragments meet, a constant is per site, and is to be multiplied by both coverages. The adsorbate's atoms vibrate harmonically on a rigid slab, with imaginary modes and those under 50 cm⁻¹ raised to that, which understates the entropy of what is loosely bound.", "°C": [200, 300, 400], "forward": {"rev-vdW-DF2_zero_point_change_to_the_top_eV": -0.11, "rev-vdW-DF2_prefactor_over_the_top_at_300_°C_per_s": "2.1e+13", "log10_rate_constant_per_s": {"rev-vdW-DF2": [10.1, 10.7, 11.2], "r²SCAN+rVV10": [9.7, 10.4, 10.9], "optB88-vdW": [10.5, 11.1, 11.5], "RPBE": [12.4, 12.6, 12.8], "range": [2.7, 2.2, 1.9], "range_without_RPBE": [0.8, 0.7, 0.6]}}, "backward": {"rev-vdW-DF2_zero_point_change_to_the_top_eV": -0.07, "rev-vdW-DF2_prefactor_over_the_top_at_300_°C_per_s": "3.9e+13", "log10_rate_constant_per_s": {"rev-vdW-DF2": [1.0, 3.3, 4.9], "r²SCAN+rVV10": [0.2, 2.6, 4.3], "optB88-vdW": [1.4, 3.6, 5.2], "RPBE": [3.3, 5.2, 6.5], "range": [3.1, 2.6, 2.2], "range_without_RPBE": [1.2, 1.0, 0.9]}}}, "in_rev-vdW-DF2": {"apart": {"MoCp2*": "Mo to 2 Mo and 2 Si; C to 1 Mo (×2); C to 1 Si", "Mo(cyclo[CCHCHCHCH])(Cp)*": "Mo to 2 Mo and 2 Si; C to 1 Mo; C to 1 Si", "H*": "H to 3 Mo"}, "along_the_path": {"before": {"eV_against_the_top_on_the_structures_mesh": -0.39, "parting_C16–H17_Å": 1.14, "bonded": "Mo to 2 Mo and 2 Si; C to 1 Mo; H to 1 Mo"}, "top": {"eV_against_the_top_on_the_structures_mesh": 0.0, "parting_C16–H17_Å": 1.59, "bonded": "Mo to 2 Mo and 2 Si; C to 1 Mo; H to 1 Mo"}, "after": {"eV_against_the_top_on_the_structures_mesh": -0.62, "parting_C16–H17_Å": 2.47, "bonded": "Mo to 2 Mo and 2 Si; C to 1 Mo; H to 3 Mo"}}, "at_the_top": {"bonds_to_the_slab_Å": {"Mo1–Si(s)": [2.63, 2.66], "Mo1–Mo(s)": [2.8, 2.82], "C16–Mo(s)": [2.21], "H17–Mo(s)": [1.83]}, "own_bonds_Å": {"Mo1–C2": 2.33, "Mo1–C4": 2.35, "C2–C4": 1.43, "Mo1–C6": 2.35, "C4–C6": 1.43, "Mo1–C8": 2.38, "C6–C8": 1.43, "Mo1–C10": 2.36, "C2–C10": 1.43, "C8–C10": 1.42, "Mo1–C14": 2.56, "C12–C14": 1.44, "Mo1–C16": 2.16, "C14–C16": 1.44, "Mo1–C18": 2.62, "C16–C18": 1.44, "C12–C20": 1.38, "C18–C20": 1.44}, "bader_charge_e": -0.2, "bader_charges_e": {"Mo1": 0.9, "C2": -0.14, "C4": -0.15, "C6": -0.13, "C8": -0.11, "C10": -0.11, "C12": -0.04, "C14": -0.13, "C16": -0.45, "C18": -0.13, "C20": -0.04}, "work_function_eV": {"clean": 4.7, "with_it": 4.18}, "d_band_centre_of_the_bonded_atoms_when_clean_eV": -0.28, "largest_move_of_a_slab_atom_Å": 0.18, "wavenumbers_cm-1": "999i 48 62 72 93 115 130 154 163 186 211 223 309 334 345 379 444 574 578 586 644 720 754 788 803 805 813 816 817 824 824 879 884 894 990 1001 1004 1022 1040 1045 1049 1107 1110 1173 1240 1283 1289 1347 1355 1356 1406 1415 1460 1473 3100 3107 3121 3125 3130 3140 3143 3159 3175", "structure_Å": "Mo1 0.00 0.00 1.80; C2 -1.86 -0.53 3.09; H3 -2.42 -1.45 2.94; C4 -2.13 0.73 2.47; H5 -2.96 0.92 1.79; C6 -1.18 1.67 2.96; H7 -1.11 2.71 2.67; C8 -0.36 1.01 3.92; H9 0.46 1.46 4.48; C10 -0.78 -0.34 4.00; H11 -0.34 -1.11 4.63; C12 2.59 -0.24 3.85; H13 3.00 0.34 4.68; C14 2.45 0.23 2.50; H15 2.91 1.13 2.11; C16 1.98 -0.86 1.68; H17 2.99 -1.12 0.49; C18 1.61 -1.90 2.62; H19 1.20 -2.87 2.35; C20 2.09 -1.53 3.92; H21 2.02 -2.15 4.82; Mo(s) -1.30 0.76 -0.56; Mo(s) 1.47 -0.81 -0.47; Si(s) -1.02 -1.72 0.09; Si(s) 1.10 1.70 0.07"}}, "notes": ["Whatever has over nine atoms other than H is in a wider cell than the rest. Each energy is taken against its own cell's clean slab."], "doubts": ["Some of these results are doubtful; see the notes after them."], "notes_on_the_results": {"doubts": ["MoCp2* has a ring that lies on the slab, and holds its Mo by only one carbon, so it's well on the way to splitting."]}, "run_times": ["a search for a fragment's poses with the learned potential PET-MAD (129 atoms): 2,392 s on 16 vCPUs (Intel Xeon).", "a search for a step's saddles with the learned potential PET-MAD (129 atoms): 1,469 s on 16 vCPUs (AMD EPYC).", "rev-vdW-DF2 search for a saddle and its ends in our DFT code, with the learned potential PET-MAD choosing the steps (129 atoms): 1,917 s on 16 vCPUs (AMD EPYC).", "rev-vdW-DF2 relaxation of a slab in our DFT code (108 atoms): 55 s on 16 vCPUs (AMD EPYC).", "rev-vdW-DF2 single point on a slab in our DFT code, with a search for lower electronic states, 3 runs (108 to 129 atoms): 33 to 355 s each on 16 vCPUs (AMD EPYC).", "r²SCAN+rVV10 single point on a slab in our DFT code, with a search for lower electronic states, 2 runs (108 to 129 atoms): 122 to 284 s each on 16 vCPUs (AMD EPYC, Intel Xeon).", "optB88-vdW single point on a slab in our DFT code, with a search for lower electronic states, 2 runs (108 to 129 atoms): 48 to 161 s each on 16 vCPUs (AMD EPYC, Intel Xeon).", "RPBE single point on a slab in our DFT code, with a search for lower electronic states, 2 runs (108 to 129 atoms): 31 to 133 s each on 16 vCPUs (AMD EPYC, Intel Xeon).", "searches for saddles and their ends with a learned potential, and not DFT (129 atoms): 42 s on one shared H100.", "rev-vdW-DF2 force constants of an adsorbate by finite differences in our DFT code, 4 runs (129 atoms): 971 to 2,056 s each on 16 vCPUs (AMD EPYC, Intel Xeon)."]}